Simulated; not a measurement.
{"formula": "K3Co2PaO6", "space_group": "C2/m", "property": "magnetic ground state among collinear orders", "method": {"name": "r²SCAN+U (U = 2.3 eV on Co)", "program": "dft", "known_error": "On oxides and halides with a U in our tests, it told rightly whether a magnet has a net moment or is an antiferromagnet in 158 of 184, missed measured ordered moments by 0.3 μB on average, and gave an order to 10 of 11 that really have none."}, "notes": ["The moments are spins alone, and a site's is that within a sphere whose radius is about 0.4 of its atom's shortest bond.", "A label such as O1 counts that element's sites, in the structure's order.", "The values with spin–orbit coupling rest on a further run, with no atom moved and the spins started along c. All the others leave it out.", "Few compounds of Pa have been made, so a missing competing phase is likelier than usual.", "In our tests on oxides, the gap in r²SCAN with a U missed measured ones by 0.5 eV on average, and was about as often too wide as too narrow."], "caution": "Some of these results are doubtful; see the notes after them.", "values": {"magnetic_order": "ferromagnetic", "kind_of_order_is_decided_in_this_method": false, "net_moment_μB_per_formula_unit": 6.0, "magnetisation_T": 0.41, "site_moments_μB": {"Co": 2.64, "O1": 0.08, "O2": 0.08}, "with_spin_orbit": {"sizes_of_spin_moments_μB": {"Co": 2.64}, "net_spin_moment_μB_per_formula_unit": 5.99}, "without_it_on_the_same_k_points": {"sizes_of_spin_moments_μB": {"Co": 2.64}, "net_spin_moment_μB_per_formula_unit": 6.0}, "list_of_orders": [{"order": "spins opposed in none of the Co–Co pairs at 3.26 Å, none at 5.63 Å and all at 6.41 Å", "energy_meV_per_magnetic_atom": -0.1}, {"order": "parallel spins", "energy_meV_per_magnetic_atom": 0}, {"order": "spins opposed in 1/3 of the Co–Co pairs at 3.26 Å, all at 5.63 Å and all at 6.41 Å", "energy_meV_per_magnetic_atom": 1.7}, {"order": "spins opposed in 1/3 of the Co–Co pairs at 3.26 Å, all at 5.63 Å and none at 6.41 Å", "energy_meV_per_magnetic_atom": 1.7}, {"order": "spins opposed in all of the Co–Co pairs at 3.26 Å, none at 5.63 Å and none at 6.41 Å", "energy_meV_per_magnetic_atom": 6.4}]}, "structure": {"cell": {"a": 5.63, "b": 9.788, "c": 6.415, "beta": 106.66}, "sites": [["K", "2a", 0, 0, 0], ["K", "4g", 0, 0.3238, 0], ["Co", "4h", 0, 0.1665, 0.5], ["Pa", "2d", 0, 0.5, 0.5], ["O", "4i", 0.2298, 0, 0.6878], ["O", "8j", 0.2287, 0.3336, 0.6839]], "relaxed_in": "r²SCAN+U (U = 2.3 eV on Co)", "starting_structure": "a calculated one from the Alexandria database"}, "ground_state": {"method": "r²SCAN+U", "program": "dft", "energy_above_hull_meV_per_atom": 58}, "notes_on_the_results": {"notes": ["By their coarse meshes of k-points, the list's energies can be several meV off.", "The magnetic order is undecided, since the lowest states are too close to rank with confidence. One of them has opposed spins and no net moment, and the values are for another.", "No state is clearly lower than this one, of those found from 14 collinear starts. The list's distances and energies, per Co, are from rougher runs with fewer k-points, on the structure relaxed from parallel spins. With the full k-points, and relaxed only where that promised a gain, the best other state lies 0.1 meV per Co lower. That is so slight that parallel spins are shown by convention. In the rougher runs, an opposed order at +1.7 meV per Co has a gap in r²SCAN+U that is 0.16 eV wider than parallel spins'. The list leaves out further states, from +1.8 up.", "The electrons with a U may settle in several states, and this is the lowest that a search found in this cell."]}}